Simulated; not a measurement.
{"formula": "Ba3Ga3NbSi2O14", "space_group": "P321", "property": "pair of antisites", "of": {"defect": "Ga and Si on each other's sites", "charge": 0}, "method": {"name": "r²SCAN supercell, relaxed in a fixed cell", "program": "dft", "known_error": "It wasn't checked against measurement; in our tests larger cells changed it by up to 0.52 eV, and may change it by more where the two atoms aren't neighbours or leave their sites."}, "notes": ["Two nearby atoms of unlike elements, from among Ba, Ga, Nb and Si, were exchanged in a supercell of 69 atoms that repeats every 10.0 Å, and all atoms were relaxed in the fixed cell.", "Only the neutral defect was calculated, though in a crystal with a gap a charged one may cost less.", "The remaining notes are on the crystal's structure and ground state.", "In a wide-gap oxide of Ti, V, Nb, Ta, Mo or W, the gap in r²SCAN is typically 0 to 15% below the measured edge of absorption, by our tests."], "values": {"energy_to_exchange_two_nearby_atoms_eV": 0.83}, "structure": {"cell": {"a": 8.537, "c": 5.2}, "sites": [["Ba", "3e", 0.4305, 0, 0], ["Ga", "3f", 0.7438, 0, 0.5], ["Nb", "1a", 0, 0, 0], ["Si", "2d", "1/3", "2/3", 0.4805], ["O", "2d", "1/3", "2/3", 0.7872], ["O", "6g", 0.1096, 0.8925, 0.7737], ["O", "6g", 0.1758, 0.701, 0.3549]], "relaxed_in": "r²SCAN", "starting_structure": "a calculated one from the Materials Project"}, "ground_state": {"method": "r²SCAN", "program": "dft", "energy_above_hull_meV_per_atom": 0, "magnetic_order": "none"}, "notes_on_the_results": {"notes": ["The cheapest pair is Ga–Si (3.23 Å), whose exchange takes 0.83 eV.", "The mean distance to the atoms that were nearest to each site goes from 1.85 to 1.64 Å with Si on Ga's site (4 O) and from 1.63 to 1.84 Å with Ga on Si's site (4 O). The only distance that shortens by 0.4 Å or more, to under 3.6 Å, is O–O, from 3.27 to 2.81 Å.", "The crystal's gap in r²SCAN is 4.09 eV, and the swap leaves no level deep in it, and no free electrons or holes. Its filled levels lie up to about 0.3 eV above the valence band.", "A learned potential (PET-OMat) gave DFT its first guesses, and found no other low minimum by pushing the atoms around this pair, leaving aside any in which it goes back. Also relaxed: Ga–Nb (3.40 Å), 0.33 eV higher. Further pairs were relaxed only with that potential, which puts Nb–Si (5.53 Å), another Nb–Si (5.53 Å), Ba–Ga (3.73 Å) and 4 more higher, though it can misrank them."]}, "run_times": {"this_property": ["The learned potential PET-OMat, relaxations of a supercell with an antisite pair (69 atoms, 9 defect positions): 95 s on 16 vCPUs (AMD EPYC).", "r²SCAN relaxation in a fixed cell, 3 runs (69 atoms, 2×2×2 k-mesh): from 27 s (5 steps) to 37 s (8 steps) on 16 vCPUs (AMD EPYC), summing to 96 s.", "r²SCAN single point, 5 runs (69 atoms): from 29 s (2×2×2 k-mesh, spin-polarised) to 67 s (3×3×3 k-mesh) on 16 vCPUs (AMD EPYC), summing to 3.1 min.", "r²SCAN single point, 2 runs (23 atoms): 17 s (24 k-points) and 33 s (81 k-points) on 4 vCPUs (AMD EPYC).", "Together these used 1.7 vCPU-hours.", "Its runs, timed or not, include those on the perfect crystal."]}}